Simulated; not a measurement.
{"formula": "SrReF6", "space_group": "R-3", "property": "effective masses", "method": {"name": "r²SCAN without spin–orbit coupling or phonons, as the bare bands' conductivity masses, averaged over each edge's carriers at 300 K", "program": "The DFT code and BoltzTraP2 26.3.1"}, "notes": ["A carrier's mass is the harmonic mean over directions.", "The distance to the next band is the least at one k-point, among the states within 0.1 eV of the edge.", "Spin–orbit coupling on its heavy atoms can change the masses markedly.", "The moments are held in their order, which a real crystal may have lost at 300 K. Another order, even of nearly the same energy, can halve or double a heavy mass.", "Values are capped at 50 mₑ. A heavier mass is only rough, and the interpolation's noise can make it far too light.", "The remaining notes are on the crystal's structure and ground state.", "With spin–orbit coupling a gap in r²SCAN is usually too narrow, so it needn't be nearer the real one than the gap without.", "The magnetic orders were compared without spin–orbit coupling, which is strong on Re, and can change which is lowest.", "r²SCAN can choose the wrong magnetic order, or give one to a crystal that really has none."], "caution": "Some of these results are doubtful; see the notes after them.", "structure": {"cell": {"a": 5.548, "c": 15.622}, "sites": [["Sr", "3a", 0, 0, 0], ["Re", "3b", 0, 0, 0.5], ["F", "18f", 0.0143, 0.2918, 0.5741]], "relaxed_in": "r²SCAN", "starting_structure": "a calculated one from the Alexandria database"}, "values": {"electron_mass_mₑ": "over 50", "electron_masses_by_direction_mₑ": {"in the ab plane": "over 50", "along c": "over 50"}, "electron_density_of_states_mass_mₑ": 44, "effective_density_of_conduction_states_at_300_K_per_cm3": 7.2e+21, "distance_to_the_next_conduction_band_of_its_spin_eV": 0.0, "hole_mass_mₑ": "over 50", "hole_masses_by_direction_mₑ": {"in the ab plane": "over 50", "along c": "over 50"}, "hole_density_of_states_mass_mₑ": 40, "effective_density_of_valence_states_at_300_K_per_cm3": 6.3e+21, "distance_to_the_next_valence_band_of_its_spin_eV": 0.01}, "ground_state": {"method": "r²SCAN", "program": "dft", "energy_above_hull_meV_per_atom": 0, "magnetic_order": "antiferromagnetic", "kind_of_order_is_decided_in_this_method": false}, "notes_on_the_results": {"notes": ["Electrons: 150 mₑ in the ab plane and 12000 along c, with a harmonic mean of 220. Their density-of-states mass, with all bands and valleys, is 43.5 mₑ. At the edge's own wavevector, the next band of its spin lies 0.03 eV higher. Among the states within 0.1 eV of the edge, that vertical distance falls to zero.", "Holes: 98 mₑ in the ab plane and 11000 along c, with a harmonic mean of 150. Their density-of-states mass, with all bands and valleys, is 39.7 mₑ. At the edge's own wavevector, the next band of its spin lies 0.04 eV lower. Among the states within 0.1 eV of the edge, that vertical distance falls to about 0.01 eV.", "The magnetic cell is twice as large as the crystal's primitive cell. That folds the bands, so the next band can be the same one, brought from another wavevector.", "The remaining notes are on the crystal's structure and ground state.", "The magnetic order is undecided, since the lowest states are too close to rank with confidence.", "The gap depends on the order: in r²SCAN and on the same k-points, another state, with a net moment of 3.0 μB per formula unit, has a gap that is 0.07 eV narrower.", "Without a U, the gap in r²SCAN of a compound with moments on an open d shell can be several times too narrow."], "on_the_method": {"known_error": "We have no test on magnets or on bands as narrow as its electrons' and holes', whose masses depend strongly on the functional, and whose real carriers often hop as small polarons."}}, "run_times": {"this_property": ["r²SCAN single point with band energies, 4 runs (16 atoms, 196 k-points, spin-polarised): from 9 s (bands at 24 k-points) to 91 s (bands at 320 k-points) on 16 vCPUs, summing to 3.2 min.", "BoltzTraP2, band interpolation and Boltzmann transport (16 atoms, 12 bands, 42 irreducible k-points): 7 s on 4 vCPUs (AMD EPYC).", "Together these used 51 vCPU-minutes."]}}